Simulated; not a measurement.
{"material": "amorphous Al₅₇Si₃₃Y₁₀ oxide", "nominal_atomic_percent": {"Al": 21.39, "O": 62.48, "Si": 12.38, "Y": 3.75}, "how_its_cells_were_made": "The learned potential PET-MAD-S 1.6 cooled 6 melts of about 100 atoms (starting temperature 3800 to 4200 K) at 84 to 92 K/ps, with its pressure corrected to DFT's, to 45% of their starting temperature, and then to 300 K in a few ps. VASP, in r²SCAN+rVV10 without spin, then relaxed each glass's atoms and volume at 0 K. Springs kept the hot anions from pairing. So fast a quench leaves more disorder than a real glass has, and the composition may really crystallise or unmix.", "cells": 6, "density": {"method": "The volume that VASP's r²SCAN+rVV10 gave after the learned potential's quench.", "known_error": "It was 4% from the measured density (root mean square) in 45 oxide glasses and dense films.", "g_per_cm3": 3.07}, "thermal_conductivity": {"method": "Calculated by the harmonic theory of Allen and Feldman, in r²SCAN+rVV10 without spin, by our plane-wave PAW DFT code. That relaxed each cell's atoms again at its volume, to 0.003 eV/Å, and found its force constants by perturbation theory, at 500 eV and Γ. They were interpolated to 4×4×4 wavevectors, with the long-ranged forces of the Born charges. A mode's diffusivity sums its couplings to the others by the heat flux, and we gave that sum's delta function a Gaussian's standard deviation of 1.4 to 1.5 meV, which is four spacings of the lower half of the modes. The modes have Bose–Einstein statistics, and the structure is frozen at every temperature. Anharmonicity, the long free paths of sound waves, any electrons' heat and a film's interfaces are left out.", "known_error": "It usually reads low, and it failed its check on films. For about 55 bulk oxide glasses at room temperature, it gave a median 0.8 of the measured value, and 0.65 to 1.1 for eight in ten. About a quarter of those were measured as diffusivities, which we multiplied by our own heat capacities. For 19 oxide and nitride films the median was 0.8 too, but that range was 0.5 to 1.6, and it predicted the changes between one laboratory's films no better than assuming none. In–Zn and In–Ga–Zn oxides read 0.45 to 0.75, and no oxide of Hf or Zr could be checked. Other temperatures are nearly unchecked, and the cold values can be much lower still, as Si₃N₄'s was at 100 K.", "numerical_tests": "In tests on three to fourteen oxide cells each, other k-points, a higher cutoff or HSE06 moved the value at 300 K by under 2%. Twice the atoms moved Al₂O₃'s by 2%, and SiO₂'s by −1 ± 8%. VASP's force constants, with our own sum, agreed within 3% in two cells.", "cautions": ["Some of these results are doubtful; see the notes after them."], "at_300_k_w_per_m_k": 1.09, "its_standard_error_over_the_cells": 0.02, "by_cell_at_300_k_w_per_m_k": {"1": 1.09, "2": 1.13, "3": 1.08, "4": 1.02, "5": 1.09, "6": 1.14}, "thermal_diffusivity_at_300_k_mm2_per_s": 0.507, "by_temperature_w_per_m_k": {"100 K": 0.484, "150 K": 0.714, "200 K": 0.882, "250 K": 1.0, "300 K": 1.09, "400 K": 1.21, "500 K": 1.28, "600 K": 1.32}, "notes_on_the_results": {"cautions": ["In cells 4 and 5, some interpolated modes away from Γ are imaginary, and are left out."]}}, "minimum_thermal_conductivity": {"method": "Cahill and Pohl's formula, for comparison, with the speeds of sound from Voigt's averages of VASP's r²SCAN+rVV10 elastic constants. For those a learned potential proposed how the ions follow a strain.", "known_error": "For about 75 oxides and nitrides, the value at 300 K was a median 1.0 times the measured one, and 0.7 to 1.6 for eight in ten. Such cells' Young's moduli average about a fifth under the measured ones, so the speeds are probably a tenth low.", "longitudinal_and_transverse_speeds_km_per_s": [6.74, 3.7], "at_300_k_w_per_m_k": 1.2, "at_high_temperature_w_per_m_k": 1.5}, "thermodynamics": {"method": "Our harmonic sums over the same r²SCAN+rVV10 modes of our DFT code, at constant volume.", "known_error": "They weren't checked against measurements. They leave out anharmonicity, expansion, the glass transition and the configurational entropy.", "heat_capacity_j_per_g_k": {"100 K": 0.235, "150 K": 0.384, "200 K": 0.512, "250 K": 0.618, "300 K": 0.703, "400 K": 0.825, "500 K": 0.903, "600 K": 0.953}, "vibrational_entropy_at_300_k_j_per_k_and_mole_of_atoms": 14.4, "zero_point_energy_mev_per_atom": 93.1}, "vibrations": {"method": "Our sums over the same harmonic r²SCAN+rVV10 modes and Allen–Feldman diffusivities of our DFT code, with the cells pooled. A participation ratio is 1 where all atoms share a mode's energy equally.", "known_error": "They weren't checked against measurements. In four cells of various glasses, VASP's wavenumbers agreed within about 5 cm⁻¹ (root mean square). So small a cell describes the lowest band poorly, and overstates a localised mode's participation ratio.", "columns": ["per cent of the modes", "their mean diffusivity in mm²/s", "per cent of the conductivity at 300 K", "their mean participation ratio at Γ", "per cent of the infrared intensity at Γ, by the Born charges of every cell"], "by_wavenumber_per_cm": {"0 to 100": [4.4, 0.96, 12.8, 0.27, 0.6], "100 to 200": [12.6, 0.672, 25.1, 0.41, 2.2], "200 to 300": [13.9, 0.578, 22.0, 0.47, 3.8], "300 to 400": [13.8, 0.497, 16.9, 0.47, 7.7], "400 to 500": [11.5, 0.396, 9.8, 0.45, 10.4], "500 to 600": [9.3, 0.333, 5.5, 0.38, 10.0], "600 to 700": [8.6, 0.306, 3.9, 0.33, 11.1], "700 to 800": [7.1, 0.217, 1.8, 0.25, 11.6], "800 to 900": [5.5, 0.191, 1.0, 0.15, 13.7], "900 to 1000": [5.3, 0.159, 0.6, 0.13, 10.0], "1000 to 1100": [5.0, 0.156, 0.4, 0.11, 11.0], "1100 to 1200": [2.9, 0.215, 0.2, 0.08, 7.8], "1200 to 1300": [0.1, 0.271, 0.0, null, 0.0]}}, "dielectric_response": {"method": "Perturbation theory in r²SCAN+rVV10 by our DFT code, on a shifted 2×2×2 mesh, with the ions' part from the harmonic modes at Γ. One soft mode can dominate that part in a cell, so these are medians over every cell.", "known_error": "These weren't themselves checked against measurements. In 356 oxide cells both constants were a median 2% above those of a method in VASP, whose static constant erred by about 25% against measured oxides. That one was 1.6 to 1.8 times too high for five of nine films with much La or Zr, and only 0.4 to 0.6 of the four highest measured constants, those of Nb₂O₅, SrTa₂O₆, LaLuO₃ and a bismuth borate.", "electronic_dielectric_constant": 2.7, "static_dielectric_constant": 7.74, "mean_born_charges_e": {"Al": 2.76, "O": -1.79, "Si": 3.17, "Y": 3.57}}, "run_times": ["r²SCAN+rVV10 relaxation, perturbation theory with a field and Allen–Feldman sums in our DFT code, 6 runs (96 to 104 atoms): 262 to 484 s each on 16 vCPUs (AMD EPYC)."]}